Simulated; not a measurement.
{"property": "how strain changes a point defect's energies", "host": "B2 RuAl", "formula": "RuAl", "defect": "Cd on a site of Ru", "symbol": "Cd_Ru", "method": "Plane-wave PAW DFT, in a supercell of 128 sites with 6×6×6 k-points, Methfessel–Paxton smearing of 0.2 eV and the defect's own symmetry, at 0 K and without vibrations, dispersion or spin–orbit coupling. It started on that site and was rattled and relaxed, and no other site was searched. PBEsol relaxed the atoms to 0.005 eV/Å without strain, and to 0.01 at each strain of the series. r²SCAN and RPBE each moved the atoms again, without strain. Each method has its own lattice and elastic constants, and its cutoff's middle is 390 eV in PBEsol, 450 eV in r²SCAN and 390 eV in RPBE. Each relaxed cell was searched for lower electronic states of that symmetry. A strained one starts from the unstrained structure and magnetic order, so another form may come lower under strain. Dipoles come from the stress less the perfect supercell's, averaged over the defect's own symmetry.", "known_error": "On about 4×4×4 k-points the main method (PBEsol, or RPBE in Fe, Co and Ni) missed 63 measured volumes of solutes and vacancies in elemental metals by just over 25% of their mean size on average, with every clear sign right, which narrowly fails a mark that was set beforehand. It was worst in iron and for both vacancies that were checked, whose contractions came out about twice the measured ones. No compound was checked. The series' departures from straight lines depend on the k-mesh, and are unsure.", "definitions": "Strain and stress are positive in tension. The conventional cell's a lies along x and its b in the plane of x and y, and tensors are listed as xx, yy, zz, yz, xz and xy. The elastic dipole is minus the formation energy's slope in the strain, with the atoms' chemical potentials fixed. The relaxation volume is that energy's slope in the pressure, where 1 Å³ is 6.24 meV/GPa. It's the crystal's change of volume at a fixed number of sites. An atom's listed neighbours are only its nearest, and may leave out bonds that are over about a tenth longer. Under biaxial strain the crystal is a film on the named plane with a free face, and under uniaxial stress a bar along the named direction with free sides, both by linear elasticity.", "notes": [], "host_crystal": {"space_group": "Pm-3m", "a_b_c_Å": {"PBEsol": [2.976, 2.976, 2.976], "r²SCAN": [2.983, 2.983, 2.983], "RPBE": [3.021, 3.021, 3.021]}, "volume_per_atom_Å3": {"PBEsol": 13.18, "r²SCAN": 13.27, "RPBE": 13.79}, "bulk_modulus_GPa": {"PBEsol": 219, "r²SCAN": 221, "RPBE": 194}, "elastic_constants_in_PBEsol_GPa": {"C11": 337, "C12": 160, "C44": 136}}, "structure_in_PBEsol": {"point_group_within_0.04_Å": "m-3m", "in_words": "One Cd has 8 Al at 2.73 Å and 6 Ru at 2.92 Å, and lies on a site of Ru, which in the perfect crystal has 8 neighbours at a mean 2.58 Å.", "nearest_atoms_Å": ["Cd 0.00 0.00 0.00", "Al 1.57 1.57 1.57", "Al -1.57 1.57 1.57", "Al 1.57 1.57 -1.57", "Al -1.57 1.57 -1.57", "Al -1.57 -1.57 1.57", "Al 1.57 -1.57 1.57", "Al -1.57 -1.57 -1.57", "Al 1.57 -1.57 -1.57", "Ru 0.00 0.00 2.92", "Ru 2.92 0.00 0.00", "Ru -2.92 0.00 0.00", "Ru 0.00 0.00 -2.92", "Ru 0.00 2.92 0.00", "Ru 0.00 -2.92 0.00"]}, "Bader_charges_and_volumes_in_PBEsol": "Cd -0.56 e and 17.9 Å³; the perfect host's Al +1.95 e and 5.3 Å³; the perfect host's Ru -1.95 e and 21.1 Å³", "elastic_dipole_eV": {"PBEsol": [8.3, 8.3, 8.3, 0.0, 0.0, 0.0], "r²SCAN": [8.8, 8.8, 8.8, 0.0, 0.0, 0.0], "RPBE": [8.5, 8.5, 8.5, 0.0, 0.0, 0.0]}, "relaxation_volume_Å3": {"PBEsol": 6.0, "r²SCAN": 6.4, "RPBE": 7.0}, "slopes_of_the_formation_energy": {"meV_per_%_of_biaxial_strain": {"(0 0 1)": {"PBEsol": -87, "r²SCAN": -94, "RPBE": -90}}, "meV_per_%_of_strain_under_uniaxial_stress": {"[1 0 0]": {"PBEsol": -29, "r²SCAN": -32, "RPBE": -31}}}, "agreement_of_the_methods": "Each of the defect's volumes and slopes has 3 methods. Of the 3 that aren't close to zero, they agree on every sign, and their range is a median 9% of the largest size.", "series_in_PBEsol": {"hydrostatic_pressure": {"volume_change_%": [-1.5, 0.0, 1.5], "pressure_GPa": [3.41, 0.0, -3.17], "defect": {"change_in_formation_energy_meV": [124, 0, -124], "mean_distance_from_Cd_to_its_8_nearest_Al_Å": [2.71, 2.727, 2.744]}}, "biaxial_strain_on_(0 0 1)": {"strain_%": [-2.0, -1.0, 0.0, 1.0, 2.0], "stress_GPa": [-7.35, -3.56, 0.0, 3.35, 6.53], "volume_change_per_unit_strain": 1.05, "defect": {"change_in_formation_energy_meV": [177, 88, 0, -85, -163], "mean_distance_from_Cd_to_its_8_nearest_Al_Å": [2.701, 2.714, 2.727, 2.739, 2.751]}}, "uniaxial_stress_along_[1 0 0]": {"strain_%": [-1.0, 0.0, 1.0], "stress_GPa": [-2.4, 0.0, 2.28], "volume_change_per_unit_strain": 0.36, "defect": {"change_in_formation_energy_meV": [30, 0, -29], "mean_distance_from_Cd_to_its_8_nearest_Al_Å": [2.722, 2.727, 2.731]}}}, "run_times": ["PBEsol relaxation, in the DFT code (128 atoms): 45 s on 32 vCPUs (AMD EPYC 9755).", "PBEsol relaxation and search for lower states of the perfect supercell, in the DFT code (128 atoms): 69 s on 32 vCPUs (AMD EPYC).", "PBEsol relaxation and search for lower states, in the DFT code (128 atoms): 345 s on 32 vCPUs (Intel Xeon).", "PBEsol relaxations and searches for lower states under strain of the perfect supercell, in the DFT code, 3 runs (128 atoms): 167 to 805 s each on 32 vCPUs (AMD EPYC).", "PBEsol relaxations and searches for lower states under strain, in the DFT code, 3 runs (128 atoms): 472 to 1,392 s each on 32 vCPUs (AMD EPYC, Intel Xeon).", "r²SCAN relaxation and search for lower states of the perfect supercell, in the DFT code (128 atoms): 114 s on 32 vCPUs (AMD EPYC).", "r²SCAN relaxation and search for lower states, in the DFT code (128 atoms): 737 s on 32 vCPUs (Intel Xeon).", "RPBE relaxation and search for lower states of the perfect supercell, in the DFT code (128 atoms): 80 s on 32 vCPUs (AMD EPYC).", "RPBE relaxation and search for lower states, in the DFT code (128 atoms): 668 s on 32 vCPUs (Intel Xeon)."]}